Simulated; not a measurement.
{"formula": "KPbCuBr5", "space_group": "C2/c", "property": "relaxed structure and formation energy", "method": {"name": "r²SCAN+U+rVV10 (U = 3 eV on Cu)", "program": "dft", "known_error": "On oxides, oxysalts and halides of mono- and divalent Cu in our tests, each left out of the fit of its elements' energies, it missed measured formation enthalpies by 0.02 eV per atom on average. Its competing phases and elements may have used any of our builds. Put on one zero, their energies agreed within 0.13 meV per atom in nine of ten, but about one magnetic run in fifty ended in another state."}, "notes": ["The values with spin–orbit coupling rest on a further run, with no atom moved and the spins started along c. All the others leave it out. In our tests on four compounds of Pb, formation energies lay 0.12 eV per atom below measured enthalpies on average without the coupling, and 0.03 below with it.", "The hull is built from a list of measured and predicted phases of these elements, in the same method. Most of those were relaxed by a learned potential and then loosely by DFT, which in a few left the potential's cell as it was.", "The energies of the metals with a U, and of O₂, F₂ and Cl₂, each have a shift that is fitted to measured formation enthalpies.", "A label such as Br1 counts that element's sites, in the structure's order.", "The formation energy is relative to bcc K, fcc Pb, Cu's fitted energy and solid Br₂.", "Our list of phases has no other structure of this formula, so none was compared.", "In our tests on five chlorides and bromides, the gap in r²SCAN with a U was up to 1.5 eV too narrow.", "r²SCAN+U+rVV10 can choose the wrong magnetic order, or give one to a crystal that really has none.", "Where Cu is beyond divalent, the gap and the moments can be false: r²SCAN with a U gave both to LaCuO₃, whose films are paramagnetic metals (Wang et al., arXiv:2504.07369, 2025)."], "caution": "Some of these results are doubtful; see the notes after them.", "values": {"formation_energy_eV_per_atom": -0.986, "energy_above_hull_meV_per_atom": 86, "band_gap_eV": 0.31, "gap_is_direct": true, "least_direct_gap_eV": 0.31, "density_g_per_cm3": 4.32, "volume_Å3_per_atom": 34.08, "magnetic_order": "antiferromagnetic", "kind_of_order_is_decided_in_this_method": true, "net_moment_μB_per_formula_unit": 0.0, "formation_energy_with_spin_orbit_eV_per_atom": -0.951, "band_gap_with_spin_orbit_eV": 0.24, "dimensions_of_bonding": 3, "is_polar": false, "nearest_neighbours_Å": {"Cu–Br": 2.39, "Pb–Br": 2.91, "K–Br": 3.19}, "neighbours": {"K": "7 Br (1 at 3.19, 4 at 3.32 and 2 at 3.94 Å) [2 more Br at 4.14 Å]", "Pb": "6 Br (2 at 2.91, 2 at 3.00 and 2 at 3.03 Å) [PbBr₆ octahedron, angles 80 to 100°]", "Cu": "4 Br (2 at 2.39 and 2 at 2.40 Å) [CuBr₄, with angles of 97, 101, 106 and 130°]", "Br1": "2 Pb at 2.91 Å and 1 K at 3.19 Å", "Br2": "1 Cu at 2.39 Å, 1 Pb at 3.03 Å and 2 K at 3.32 and 3.94 Å", "Br3": "1 Cu at 2.40 Å, 1 Pb at 3.00 Å and 1 K at 3.32 Å"}, "lowest_mixture_of_other_formulas": [{"formula": "KPb2Br5", "space_group": "P2_1/c", "share_of_atoms": 0.5, "formation_energy_eV_per_atom": -1.308, "structure_is_from": "the Materials Project"}, {"formula": "KCuBr3", "space_group": "P2_1/c", "share_of_atoms": 0.312, "formation_energy_eV_per_atom": -1.066, "structure_is_by_analogy": true}, {"formula": "CuBr2", "space_group": "C2/m", "share_of_atoms": 0.188, "formation_energy_eV_per_atom": -0.451, "structure_is_from": "the Materials Project"}], "energy_above_that_mixture_meV_per_atom": 86}, "structure": {"cell": {"a": 8.818, "b": 13.031, "c": 10.365, "beta": 113.69}, "sites": [["K", "4e", 0, 0.3468, 0.25], ["Pb", "4a", 0, 0, 0], ["Cu", "4e", 0, 0.6758, 0.25], ["Br", "4e", 0, 0.1018, 0.25], ["Br", "8f", 0.1011, 0.2142, 0.6171], ["Br", "8f", 0.1478, 0.4413, 0.9369]], "relaxed_in": "r²SCAN+U+rVV10 (U = 3 eV on Cu)", "before_relaxation": {"source": "a calculated one from the Alexandria database", "space_group": "C2/c", "cell": {"a": 9.001, "b": 13.056, "c": 10.823, "beta": 112.56}, "sites": [["K", "4e", 0, 0.3407, 0.25], ["Pb", "4a", 0, 0, 0], ["Cu", "4e", 0, 0.6766, 0.25], ["Br", "4e", 0, 0.091, 0.25], ["Br", "8f", 0.0953, 0.2139, 0.6139], ["Br", "8f", 0.1515, 0.4431, 0.9246]]}}, "notes_on_the_results": {"notes": ["DFT reaches this structure both by itself and after a learned potential has taken the relaxation's first steps. No distortion of lower symmetry was looked for, except any that an order of spins or orbitals brings, so the crystal may be unstable against one.", "Through its 6 Br, Pb shares corners with 2 Pb (Pb–Br–Pb 126°) and 4 Cu. Through its 4 Br, Cu shares corners with 4 Pb. That count leaves out K.", "Occupations of the d shells' natural orbitals, out of 1 for each spin, with U = 3 eV on Cu: Cu, majority 1.00 × 4, 0.99 and minority 1.00 × 3, 0.99, 0.57.", "The electrons with a U may settle in several states, and this is the lowest that a search found in this cell.", "The band gap is direct, at a point near k = (0.6, 0, −0.06). The valence bands are as high at the zone-boundary point k = (0.5, 0.5, 0), to within 0.01 eV. Here k is in the reciprocal axes of the conventional cell.", "Spin–orbit coupling changes the gap by at most a third, and on average narrows the direct gaps by under a third of the least one, so the bands are taken not to be inverted by it."]}, "run_times": {"relaxation_and_ground_state": ["The learned potential PET-MAD, first guess at the structure, which DFT may not use (16 atoms): 12 s on 4 vCPUs (Intel Xeon).", "r²SCAN+U+rVV10 single point, 20 runs: from 7 s (16 atoms, 18 k-points, spin-polarised) to 80 s (16 atoms, 180 k-points, spin-polarised) on 16 vCPUs, summing to 8.9 min.", "r²SCAN+U+rVV10 single point, 2 runs (16 atoms, 12 k-points, spin-polarised, light settings): 30 to 32 s each on 4 vCPUs (Intel Xeon).", "r²SCAN+U+rVV10 search for the lowest filling of the orbitals, 3 runs (16 atoms, 9 k-points, spin-polarised, light settings): 49 s to 2.7 min each on 4 vCPUs (Intel Xeon), summing to 6.3 min.", "r²SCAN+U+rVV10 relaxation, 2 runs (16 atoms, spin-polarised): 14 s (18 k-points, 5 steps) and 88 s (84 k-points, 8 steps) on 16 vCPUs.", "r²SCAN+U+rVV10 single point with band energies, 4 runs (16 atoms, spin-polarised): from 19 s (24 k-points, bands at 13 k-points) to 1.8 min (84 k-points, bands at 79 k-points) on 16 vCPUs (Intel Xeon), summing to 3.7 min.", "r²SCAN+U+rVV10+SOC single point with band energies, 2 runs (16 atoms, 24 k-points): 79 s (bands at 13 k-points) and 2.0 min (with a search for the band edges over many further k-points) on 16 vCPUs (Intel Xeon).", "Together these used 5.2 vCPU-hours."]}}